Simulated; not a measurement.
{"formula": "BiNi9TeS8", "space_group": "P4/mmm", "property": "vacancy", "of": {"defect": "Bi vacancy", "charge": 0}, "method": {"name": "r²SCAN supercell, relaxed in a fixed cell", "program": "dft", "known_error": "In 25 pure metals the vacancy's energy was 0.3 eV from the measured one on average and up to 1.1 eV off; no alloy or metallic compound was checked, and of magnetic compounds only two oxides, whose O vacancies were 0.3 and 0.9 eV too high."}, "notes": ["The values leave out spin–orbit coupling."], "caution": "The crystal's structure or ground state is in some doubt; see the notes after the results.", "values": {"formation_energy_with_its_atom_put_in_its_element_eV": null, "element_as": null, "change_of_net_moment_muB": null}, "structure": {"cell": {"a": 7.277, "c": 5.411}, "sites": [["Bi", "1a", 0, 0, 0], ["Ni", "1b", 0, 0, 0.5], ["Ni", "8t", 0.1779, 0.5, 0.2506], ["Te", "1d", 0.5, 0.5, 0.5], ["S", "4j", 0.2711, 0.2711, 0], ["S", "4m", 0.3136, 0, 0.5]], "relaxed_in": "r²SCAN", "starting_structure": "a calculated one from the Materials Project"}, "ground_state": {"method": "r²SCAN", "program": "dft", "energy_above_hull_meV_per_atom": 42, "magnetic_order": "antiferromagnetic", "kind_of_order_is_decided_in_this_method": false}, "notes_on_the_results": {"notes": ["Its energy isn't settled. It changes the moments of atoms over 5.4 Å away by up to 0.4 μB, so the supercell has left the crystal's magnetic state. In a supercell of 76 atoms that repeats every 10.8 Å, the calculation gave 0.98 eV for the vacancy, against rhombohedral Bi (space group R-3m). The cell's net moment changed by 1.68 μB. A lone vacancy's energy in this crystal may be very different, so nothing here counts as a value. A learned potential (PET-OMat) gave DFT its first guess.", "The remaining notes are on the crystal's structure and ground state.", "The magnetic order is undecided, since the lowest states are too close to rank with confidence. DFT often gives a metal weak moments that the real one lacks, so this one's may not be real."]}, "run_times": {"this_property": ["The learned potential PET-OMat, relaxations of a supercell with a vacancy (75 atoms, 1 defect position): 38 s on 16 vCPUs (AMD EPYC).", "r²SCAN relaxation in a fixed cell, 2 runs (3×3×3 k-mesh, spin-polarised): 2.1 min (76 atoms, 4 steps) and 3.4 min (75 atoms, 7 steps) on 16 vCPUs (AMD EPYC).", "r²SCAN single point, 3 runs (spin-polarised): from 82 s (75 atoms, 3×3×3 k-mesh) to 5.8 min (75 atoms, 160 k-points) on 16 vCPUs (Intel Xeon), summing to 9.0 min.", "r²SCAN single point (19 atoms, 108 k-points, spin-polarised): 82 s on 4 vCPUs (Intel Xeon).", "Together these used 4.1 vCPU-hours.", "Its runs, timed or not, include those on the perfect crystal, but not any shared ones behind its element's energy."]}}